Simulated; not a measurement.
{"formula": "PtGe2", "space_group": "Pnnm", "property": "core-level binding energy in X-ray photoemission", "of": {"line": "Ge 3d5/2"}, "method": {"name": "HSE06 without the valence electrons' spin–orbit coupling, with a core electron lifted to the Fermi level on one atom in a supercell of 24 atoms, and the valence electrons relaxed (ΔSCF)", "program": "dft", "known_error": "In our tests without moments, this calculation in HSE06 put 15 measured lines of elements past Ti too low by 0.4 to 2.8 eV, so only differences between one element's crystals should be set against measurements."}, "notes": ["The energies are the calculation's own, with no measured line to set their scale. In the supercell, the DFT code's search for a lower state of the electrons was off. Satellites, vibrations and surfaces are left out."], "caution": "The crystal's structure or ground state is in some doubt; see the notes after the results.", "structure": {"cell": {"a": 5.763, "b": 6.227, "c": 2.961}, "sites": [["Pt", "2a", 0, 0, 0], ["Ge", "4g", 0.1679, 0.3731, 0]], "relaxed_in": "r²SCAN", "starting_structure": "a measured one from the Crystallography Open Database"}, "values": {"binding_energy_from_the_fermi_level_eV": 28.6, "counted_from": "the Fermi level"}, "ground_state": {"method": "r²SCAN", "program": "dft", "energy_above_hull_meV_per_atom": 16, "magnetic_order": "none"}, "notes_on_the_results": {"notes": ["The same calculation in plain r²SCAN gives 29.44 eV. Part of that difference is the core's own, and alike in all of the element's crystals.", "The remaining notes are on the crystal's structure and ground state.", "Learned potentials relaxed some other structures of this formula and put them higher, and DFT didn't calculate them, so one may still be lower."]}, "run_times": {"this_property": ["HSE06 single point (6 atoms, 256 k-points): 42 s on 16 vCPUs (AMD EPYC).", "HSE06 ΔSCF core-level binding energy from a ground state and a spin-polarised core-hole run (24 atoms, 4×4×4 k-mesh): 19 min on 32 vCPUs (AMD EPYC).", "r²SCAN single point (6 atoms, 256 k-points): 10 s on 4 vCPUs (AMD EPYC).", "r²SCAN ΔSCF core-level binding energy from a ground state and a spin-polarised core-hole run (24 atoms, 4×4×4 k-mesh): 55 s on 16 vCPUs (AMD EPYC).", "Together these used 11 vCPU-hours."]}}